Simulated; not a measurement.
{"formula": "NaBa2O", "space_group": "Cmme", "property": "electron–phonon coupling and superconductivity", "method": {"name": "Harmonic phonons and their coupling to the electrons by linear response in r²SCAN, without spin–orbit coupling, and then the isotropic Eliashberg equations, with an assumed μ* of 0.13, the conventional value (arXiv:cond-mat/9604124), which we take at the phonons' root mean square energy", "program": "dft", "known_error": "In our tests on 39 superconductors it gave 0.3 to 5.5 times the measured transition temperature, and typically 1.3 times, on 20 its λ was typically 1.5 times the value inferred from experiment, and a few metals that hardly superconduct, or don't, got transitions of up to 12 K."}, "notes": ["The mesh of phonons stands for a supercell 13 Å wide. The electrons' smearing of 0.4 eV, with which the phonons were calculated, can hide a weak charge-density wave. For the sums over the Fermi surface, the phonons and their coupling were interpolated onto a much denser mesh.", "A transition temperature of zero means that none was found down to 0.1 K."], "caution": "Some of these results are doubtful; see the notes after them.", "structure": {"cell": {"a": 6.554, "b": 15.294, "c": 7.083}, "sites": [["Na", "4g", 0, 0.25, 0.3226], ["Ba", "8m", 0, 0.0863, 0.811], ["O", "4a", 0.25, 0, 0]], "relaxed_in": "r²SCAN+rVV10", "starting_structure": "a calculated one from the Materials Project"}, "values": {"electron_phonon_coupling_lambda": 0.14, "lambda_by_the_element_that_moves": {"Na": 0.05, "Ba": 0.07, "O": 0.02}, "three_lowest_branches_share_of_lambda_percent": 22, "most_strongly_coupled_share_of_the_zone_that_gives_half_of_lambda_percent": 43, "superconducting_temperature_K": 0.0, "superconducting_temperature_at_other_mu_star_K": {"0.10": 0, "0.16": 0}, "superconducting_temperature_anisotropic_K": 0.0, "sommerfeld_coefficient_with_phonon_enhancement_mJ_per_K2_per_mol_of_formula_units": 5.2, "states_of_both_spins_at_fermi_level_per_eV_per_atom": 0.48, "plasma_energy_eV": 2.4, "root_mean_square_fermi_speed_1e6_m_per_s": 0.46, "coupling_weighted_logarithmic_mean_phonon_energy_meV": 8.4, "coupling_weighted_root_mean_square_phonon_energy_meV": 15, "lambda_times_mean_square_phonon_energy_meV2": 32, "phonon_energy_below_which_half_of_lambda_lies_meV": 9.9, "highest_phonon_energy_meV": 49}, "ground_state": {"method": "r²SCAN+rVV10", "program": "dft", "energy_above_hull_meV_per_atom": 0, "magnetic_order": "none"}, "notes_on_the_results": {"notes": ["The values aren't for the structure given, but for the one to which it relaxes again in r²SCAN without dispersion forces, where its volume is 2.3% larger.", "With an eighth of the points on the mesh for the Fermi surface, λ comes out within 1%. The full mesh's density of states is within 3% of the converged one. The phonons' own mesh wasn't refined. At q = (0, 1, 0), q = (0, 1, 0.5), q = (0.5, 0.5, 0) and q = (0.5, 0.5, 0.5) in the reciprocal axes of the cell that is given, where a distortion would double the primitive cell, the phonons are merely interpolated, so an instability there could be missed."]}, "run_times": {"this_property": ["r²SCAN single point (8 atoms, 36 k-points): 16 s on 4 vCPUs (Intel Xeon).", "r²SCAN relaxation, 2 runs (8 atoms): 6 s (120 k-points, 5 steps) and 13 s (300 k-points, 4 steps) on 16 vCPUs (AMD EPYC).", "r²SCAN DFPT electron–phonon coupling with its ground state, Boltzmann resistivity and Eliashberg equations (8 atoms, 162 k-points, 6-point q-mesh, 3,072-point fine k- and q-mesh): 43 min on 60 vCPUs (Intel Xeon).", "Together these used 44 vCPU-hours."]}}